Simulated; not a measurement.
{"formula": "HfTiRu", "space_group": "Imma", "property": "plasma frequency and Fermi velocity", "method": {"name": "r²SCAN", "program": "The DFT code and BoltzTraP2 26.3.1", "known_error": "In our tests on 28 metals, its plasma frequencies missed the measured ones by 13% in the median and were mostly too high, most of all in the magnets Fe and FeSn, at 1.7 and 2.6 times the measured."}, "notes": ["BoltzTraP2 interpolated the bands from 749 irreducible k-points. The sums over the Fermi surface are at 300 K, without spin–orbit coupling. The plasma frequency is Drude's, unscreened. All electrons are taken to have one mean free path λ, which isn't calculated. Correlations that make electrons heavier are left out."], "structure": {"cell": {"a": 5.421, "b": 5.427, "c": 6.972}, "sites": [["Hf", "4e", 0, 0.25, 0.6344], ["Ti", "4c", 0.25, 0.25, 0.25], ["Ru", "4a", 0, 0, 0]], "relaxed_in": "r²SCAN", "starting_structure": "a calculated one from the Alexandria database"}, "values": {"plasma_frequency_eV": 2.96, "rms_fermi_velocity_1e5_m_per_s": 2.55, "resistivity_times_mean_free_path_1e-16_ohm_m2": 16.3, "lowest_plasma_frequency_eV": 2.62, "highest_plasma_frequency_eV": 3.31, "resistivity_times_mean_free_path_along_best_axis_1e-16_ohm_m2": 13.6, "resistivity_times_mean_free_path_along_worst_axis_1e-16_ohm_m2": 18.5}, "ground_state": {"method": "r²SCAN", "program": "dft", "energy_above_hull_meV_per_atom": 69, "magnetic_order": "none"}, "notes_on_the_results": {"notes": ["The plasma frequency is 3.31 eV along b, 2.90 along c and 2.62 along a, with a root mean square of 2.96. On their own k-mesh, these sums have 0.88 states per eV and atom at the Fermi level.", "The resistivity times λ is 13.6 × 10⁻¹⁶ Ω m² along b, 17.6 along c and 18.5 along a, with a harmonic mean of 16.3."]}, "run_times": {"this_property": ["r²SCAN single point with band energies, 2 runs (6 atoms, 432 k-points): 32 s (bands at 125 k-points) and 63 s (bands at 308 k-points) on 4 vCPUs (Intel Xeon).", "r²SCAN single point with band energies, 3 runs (6 atoms, 432 k-points): from 12 s to 20 s (both of those: bands at 320 k-points) on 16 vCPUs (Intel Xeon), summing to 50 s.", "BoltzTraP2, band interpolation and Boltzmann transport, 3 runs (6 atoms, 7 bands): from 4 s (125 irreducible k-points) to 7 s (749 irreducible k-points) on 4 vCPUs (Intel Xeon), summing to 16 s.", "Together these used 21 vCPU-minutes."]}}